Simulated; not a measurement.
{"fragment": "Mo(N(CH3)2)2(NH3)", "formula": "MoC4H15N3", "face": "β-Mo₂N(001)", "about": "Part of a network of reactions for the thermal atomic layer deposition of Mo2N on itself. The slab was cut from the crystal at rev-vdW-DF2's lattice (a = 4.244, c = 7.987 Å), and is 10.3 Å thick, with its lowest 67% of atoms held and Mo and N outermost. In rev-vdW-DF2 it had the lowest surface energy of 12 endings with the film's own formula, of 8 low-index faces that aren't polar, each in its smallest cell. In rev-vdW-DF2's tests of this slab with Cl, CO and an adatom, a finer k-mesh than the energies' moved an energy of adsorption by up to 0.03 eV (1.3%), a wider cell (where the site was the same) by 0.01 eV (0.4%), and more held layers by 0.01 eV (0.6%), where the percentages are of those energies' mean size. In rev-vdW-DF2 3.5% of the bulk crystal's phonon modes are imaginary, down to 125i cm⁻¹, so it may distort, though this slab didn't. By that functional's static energies this ending would take up more N wherever the film is stable, so a lone fragment here binds to a face that would probably be partly covered. Vibrations are taken on a rigid slab, so by the reduced mass the stretch of a bond to one of its N, other than H's, can be a quarter or more too low. The film is taken to be this form of the crystal, though it may grow in another, or be amorphous.", "method": "Plane-wave PAW DFT. rev-vdW-DF2 made the structures and vibrations, from starts that learned potentials proposed, and r²SCAN+rVV10, optB88-vdW and RPBE are single points on those structures. optB88-vdW is close kin to rev-vdW-DF2, so their agreement shows little, and RPBE has no dispersion, so it binds large fragments too weakly. A star marks what is adsorbed. Each fragment is alone in its cell on a clean face, where a film that grows is crowded and rough. Energies are electronic, with no zero-point energy unless they say so. The slab is Mo72N36, with its lowest 72 atoms held, in a cell of 1.08 nm² by 27.5 Å, with a dipole correction. Its k-mesh is 2×2 shifted for structures and 3×3 shifted for energies, which are extrapolated from a Gaussian smearing of 0.2 eV. Each energy had a search for lower electronic states. rev-vdW-DF2's also tested for a magnet, and the other methods have spin only where it found one. Free molecules and solids were relaxed in rev-vdW-DF2 too, in cells and meshes of their own, and each method has one cutoff for them and the slab. Atoms count as bonded within 1.22 times the sum of their covalent radii plus 0.1 Å, and hollows of different stacking aren't told apart. Wavenumbers are with the slab held still, so by the reduced mass the stretch of a bond to one of its atoms is too low, by up to about half where that atom is much the lighter.", "search": "The learned potential PET-MAD relaxed 112 starts, which were made by docking it at random sites. It then tried 96 changes to the lowest. Another learned potential relaxed 144 more starts. DFT relaxed 3 of the proposed structures.", "known_errors": ["Against 9 binding energies of H, O and small molecules on Ru, Rh and Ir, derived from measurements, the mean absolute error was 0.33 eV (29% of the mean size) in rev-vdW-DF2, 0.49 (43%) in r²SCAN+rVV10, 0.33 (29%) in optB88-vdW and 0.29 (25%) in RPBE. In rev-vdW-DF2, all of them were too strong. RPBE's error is mostly that of NH₃ and two alkanes, which it binds too weakly or not at all. In rev-vdW-DF2, 7 differences between them of over 0.2 eV (0.61 on average) were 25% off, and 100% had the right sign. So rev-vdW-DF2 missed our pass mark (0.2 eV and 25%, with differences under 50% off and 85% right in sign). Trends between faces are barely tested. No measured case had a halogen, a precursor or a large ligand, or was on Mo or a compound.", "In all 26 whole reactions that were checked against tabulated enthalpies (of metal halides, carbonyls and RuO₄), all four methods put the way from the gaseous precursor to the film too far uphill, by a mean 1.6 to 1.9 eV a molecule (47% to 57% of the mean size). Their spread doesn't show this error, and how it's shared among the steps is unknown.", "A random 75 early fragments were searched again, about three times as hard and from another seed. In rev-vdW-DF2 that found a state over 0.1 eV lower (3% of a mean formation energy) in 6 of them, by at most 0.8 eV. The larger ones among them had had about 50 to 65 starts on PET-MAD, where later ones have 112."], "first_starts_that_became_something_else_on_PET-MAD": {"Mo(N(CH3)2)2* + NH3*": 28, "Mo(N(CH3)2)(NH3)* + N(CH3)2*": 1}, "formation_energy_eV": {"reaction": "Mo(solid) + 4 CH4(g) + 3 NH3(g) → Mo(N(CH3)2)2(NH3)* + 5 H2(g)", "rev-vdW-DF2": 0.99, "r²SCAN+rVV10": 1.13, "optB88-vdW": 0.69, "RPBE": 4.2, "range": "3.51 eV, 200% of their mean size (0.44 eV without RPBE)", "signs": "agree"}, "in_rev-vdW-DF2": {"bonded": "Mo to 4 Mo; N to 1 Mo (×2)", "bonds_to_the_slab_Å": {"Mo1–Mo(s)": [2.27, 2.8, 2.81, 3.13], "N6–Mo(s)": [2.2], "N15–Mo(s)": [2.19]}, "own_bonds_Å": {"Mo1–N6": 2.16, "C2–N6": 1.47, "N6–C7": 1.47, "Mo1–N15": 2.17, "C11–N15": 1.47, "N15–C16": 1.46, "Mo1–N20": 2.28}, "bader_charge_e": -0.26, "bader_charges_e": {"Mo1": 0.79, "C2": 0.3, "N6": -1.09, "C7": 0.3, "C11": 0.3, "N15": -1.09, "C16": 0.3, "N20": -1.05}, "work_function_eV": {"clean": 4.15, "with_it": 2.72}, "d_band_centre_of_the_bonded_atoms_when_clean_eV": -0.3, "largest_move_of_a_slab_atom_Å": 0.32, "wavenumbers_cm-1": "64 75 87 98 110 134 159 171 184 187 211 223 257 268 269 283 295 306 312 322 359 448 455 497 501 514 585 903 909 1008 1012 1060 1063 1107 1111 1113 1117 1146 1186 1190 1364 1365 1389 1390 1412 1414 1423 1424 1431 1432 1440 1443 1578 1597 2808 2826 2845 2849 2861 2862 2885 2910 2965 2980 2983 2987 3314 3412 3434", "poses_and_their_eV_above_it_on_the_structures_mesh": [["Mo to 4 Mo; N to 1 Mo (×2)", 0.0], ["Mo to 4 Mo; N to 1 Mo (×2)", 0.19], ["Mo to 3 Mo and 1 N; N to 1 Mo (×2)", 0.38]], "structure_Å": "Mo1 0.00 0.00 1.61; C2 0.52 -2.67 2.82; H3 0.48 -2.35 3.88; H4 1.02 -3.66 2.80; H5 -0.50 -2.79 2.45; N6 1.27 -1.70 2.01; C7 2.61 -1.59 2.58; H8 3.18 -0.78 2.10; H9 2.57 -1.38 3.67; H10 3.17 -2.54 2.47; C11 -2.72 0.48 2.79; H12 -3.73 0.93 2.70; H13 -2.78 -0.56 2.43; H14 -2.45 0.49 3.86; N15 -1.73 1.24 2.00; C16 -1.65 2.58 2.57; H17 -2.61 3.12 2.44; H18 -0.84 3.17 2.10; H19 -1.46 2.55 3.67; N20 0.82 0.81 3.58; H21 0.21 1.48 4.04; H22 1.11 0.11 4.26; H23 1.66 1.32 3.27; Mo(s) -1.77 -1.76 -0.28; Mo(s) 1.09 1.08 -0.06; Mo(s) -1.85 1.11 -0.19; Mo(s) 1.11 -1.84 -0.18"}, "run_times": ["a search for a fragment's poses with the learned potential PET-MAD (131 atoms): 1,459 s on 16 vCPUs (AMD EPYC).", "relaxations with a learned potential, and not DFT (131 atoms): 36 s on one shared H100.", "rev-vdW-DF2 relaxation of a slab, 4 runs (108 to 131 atoms): 56 to 880 s each on 16 vCPUs (AMD EPYC, Intel Xeon).", "rev-vdW-DF2 single point on a slab, with a search for lower electronic states, 3 runs (108 to 131 atoms): 31 to 1,487 s each on 16 vCPUs (AMD EPYC, Intel Xeon).", "r²SCAN+rVV10 single point on a slab, with a search for lower electronic states, 2 runs (108 to 131 atoms): 227 to 438 s each on 16 vCPUs (AMD EPYC, Intel Xeon).", "optB88-vdW single point on a slab, with a search for lower electronic states, 2 runs (108 to 131 atoms): 95 to 242 s each on 16 vCPUs (Intel Xeon).", "RPBE single point on a slab, with a search for lower electronic states, 2 runs (108 to 131 atoms): 73 to 122 s each on 16 vCPUs (Intel Xeon).", "rev-vdW-DF2 force constants of an adsorbate by finite differences in the DFT code, 4 runs (131 atoms): 831 to 1,765 s each on 16 vCPUs (AMD EPYC, Intel Xeon)."]}